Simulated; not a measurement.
{"formula": "RbSb", "space_group": "P2_12_12_1", "property": "relaxed structure and ground state", "method": {"name": "r²SCAN", "program": "VASP 6.6.1", "in_general": "The crystal is relaxed with density functional theory in VASP, a plane-wave PAW code, using r²SCAN, a meta-GGA functional, with spin. DFT starts from a learned potential's guess (PET-MAD or PET-OMat) where that lies near the starting structure, and from the starting structure too where the guess goes far. A few collinear magnetic orders are tried wherever a moment survives, and the relaxation keeps the starting symmetry unless such an order lowers it. All this is at 0 K, for perfectly ordered crystals, without zero-point energy, spin–orbit coupling, a Hubbard U or long-range dispersion forces. VASP gives the energies, forces and stresses, and our own optimiser moves the atoms and the cell, with the stress corrected for the finite cutoff."}, "values": {"volume_Å3_per_atom": 43.47, "density_g_per_cm3": 3.96, "formation_energy_eV_per_atom": -0.577, "cohesive_energy_eV_per_atom": 2.22, "band_gap_eV": 0.82, "least_direct_gap_eV": 0.82, "magnetic_order": "none"}, "structure": {"cell": {"a": 7.263, "b": 7.412, "c": 12.919}, "sites": [["Rb", "4a", 0.0934, 0.1009, 0.4185], ["Rb", "4a", 0.1727, 0.344, 0.7871], ["Sb", "4a", 0.0901, 0.5556, 0.5336], ["Sb", "4a", 0.1739, 0.1726, 0.1192]], "relaxed_in": "r²SCAN", "starting_structure": "a measured one from the Crystallography Open Database", "before_relaxation": {"space_group": "P2_12_12_1", "cell": {"a": 7.197, "b": 7.315, "c": 12.815}, "sites": [["Rb", "4a", 0.0926, 0.1028, 0.4169], ["Rb", "4a", 0.1744, 0.3443, 0.7866], ["Sb", "4a", 0.0897, 0.5551, 0.5341], ["Sb", "4a", 0.174, 0.1701, 0.1194]]}}, "measured": ["Measured at an unlisted temperature: a = 7.197 Å, b = 7.315 Å and c = 12.815 Å (Zeitschrift für Naturforschung B 34, 1678, 1979; COD 7221396). The relaxed volume is 3.1% larger. In the measured cell, the relaxed fractional coordinates put every atom within 0.03 Å of its measured place."], "notes_on_the_results": {"notes": ["Relaxed RbSb: space group P2_12_12_1, 16 atoms in the primitive cell, 43.47 Å³ per atom, 3.96 g/cm³", "Neighbours: Rb1 has 7 Sb at 3.68 to 4.31 Å and 6 Rb (2 at 4.07 to 4.08 and 4 at 4.67 to 4.76 Å) [1 more Sb at 4.69 Å]. Rb2 has 8 Sb (5 at 3.68 to 3.84 and 3 at 4.33 to 4.54 Å) and 6 Rb (2 at 4.07 to 4.08 and 4 at 4.58 to 4.76 Å). Sb1 has 2 Sb at 2.87 and 2.89 Å (117° apart) and 6 Rb at 3.68 to 3.88 Å [1 more Rb at 4.31 Å]. Sb2 has 2 Sb at 2.87 and 2.89 Å (110° apart) and 6 Rb at 3.70 to 4.33 Å [2 more Rb at 4.48 to 4.54 Å].", "Formation energy: −0.577 eV per atom, from bcc Rb (space group Im-3m) and rhombohedral Sb (space group R-3m).", "Magnetism: no moments survive from a start with parallel spins.", "Band gap (r²SCAN): 0.82 eV, direct, at Γ."]}, "run_times": {"this_calculation": ["VASP, r²SCAN single point (16 atoms, 8 k-points, spin-polarised, light settings): 2.1 h on 4 vCPUs (Intel Xeon).", "The learned potential PET-OMat, finite-difference Hessian to precondition DFT's relaxation, 2 runs (16 atoms): 9 to 14 s each on 4 vCPUs.", "VASP, r²SCAN relaxation, 2 runs (16 atoms): 15 min (36 k-points, 3 steps) and 16 min (18 k-points, 4 steps) on 16 vCPUs (AMD EPYC).", "VASP, r²SCAN single point with band energies (16 atoms, 36 k-points, bands at 76 k-points): 37 min on 16 vCPUs (AMD EPYC).", "Together these used 26 vCPU-hours."]}}